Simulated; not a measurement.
{"material": "amorphous In₂O₃", "defect": "holes trapped by the film itself, singly and as a closed-shell pair", "method": "These results are calculated by density functional theory, in the hybrid HSE06 unless a key names another functional. The film is modelled by 6 periodic cells, with no surface, which were chosen from 8 for a low energy and a wide gap. First the learned potential PET-MAD-S 1.6 quenched them from the melt at about 60 K/ps, with springs to keep hot anions from pairing. r²SCAN then aged each by keeping whichever of over 100 local disturbances lowered it, and r²SCAN+rVV10 relaxed it to zero stress. Plain r²SCAN then relaxed its atoms once more. Each site is one cell, with the deepest trap that was found in it at each charge. A pair can lie elsewhere than a single carrier, or switch several bonds, so U needn't be one trap's. Our plane-wave PAW DFT code relaxed each charge at fixed volume and spin, first in r²SCAN (500 eV) from distorted starts and from the neighbouring charges' structures, and then in HSE06 (450 eV) from the best of those, at the k-point (¼, ¼, ¼), with Γ too for the band edges. Spin–orbit coupling and zero-point motion are left out. Charged cells have Kumagai and Oba's correction, and vertical levels that of Gake et al., both in our own code, with the film's dielectric constants from perturbation theory in r²SCAN, at Γ in one to three of its cells.", "known_error": "In our tests, mostly on vacancies, H and main-group guests in oxides and nitrides, a site's thermodynamic level in HSE06 moved by 0.05 eV in VASP at the same structures (root mean square), by 0.2 in a cell four times as large, and by 0.2 with 60% more starts, which moved a mean of six sites by 0.1. Most hardly moved, and a few by 1 eV or more. Those starts moved HSE06's vertical levels by 0.4 eV, and formation energies in both HSE06 and r²SCAN by 0.2, apart from two sites in Si₃N₄. Where we compared them, HSE06's gaps of such cells lay from about 1.5 eV under measured ones (SiO₂ and AlN) to about 1 over (Nb₂O₅), so whether a level near an edge is in a real film's gap isn't settled.", "check_against_measurements": "In HSE06, eleven vertical levels in amorphous oxides were 0.9 eV from measured absorption, photoemission and detrapping energies (root mean square), which misses our bar of 0.6, though an absorption also has the attraction that these leave out. The error in a change was 1.2 eV, against 2.1 for predicting none. HSE06's thermodynamic levels in two silicate glasses failed against redox potentials in melts: under 80% of pairs were in order, and changes were worse than predicting none. A melt compensates each charge and these cells don't, and the errors follow the defect's charge, by about 1 eV for each unit.", "definitions": "A level is the Fermi level at which two relaxed charges are equal in energy, whatever barrier lies between them. A vertical level keeps the atoms of its first charge, and has no attraction between electron and hole. Each method's edges are its own highest filled and lowest empty levels of the same cell with nothing added. They can be tail states, and they and the film's own traps can lie on the miscoordinated atoms that a fast quench leaves. U is the level at which a charge gains an electron less that at which it loses one. A carrier counts as spread if under about half of it lies in a sphere of 15 atoms' volume. So small a cell can't hold a shallow, hydrogen-like state. A state with no unpaired electron is spin-restricted. Each method has its own state of each charge, which is the lowest that it found, except that one with a spread carrier has to be 0.7 eV lower to count. Charges that weren't tried can be lower, as the film itself can trap further carriers. A bond is any contact within 0.45 Å of the covalent radii's sum that no third atom bridges at over 80°. An atom's spin or share is that in its Voronoi cell.", "charges_tried": ["+2", "+1", "0"], "site": "3 of 6", "the_host_cells_atoms_by_number_of_bonds_in_r2scan": {"In": {"5": 12, "6": 27, "7": 3}, "O": {"3": 9, "4": 54}}, "structure_before_relaxing_made_from_the_r2scan_host": {"lattice_angstrom": [[11.157, -0.24, 0.018], [-0.244, 11.034, -0.193], [0.017, -0.194, 11.084]], "positions_angstrom": {"In1": [0.47, 8.95, 3.51], "In2": [3.55, 8.64, 10.26], "In3": [1.09, 5.48, 7.4], "In4": [9.21, 4.5, 9.95], "In5": [7.95, 6.46, 6.85], "In6": [1.01, 10.67, 9.83], "In7": [0.74, 6.39, 1.38], "In8": [0.86, 4.03, 4.41], "In9": [8.56, 1.21, 9.35], "In10": [11.67, 1.39, 7.48], "In11": [6.11, 6.5, 10.21], "In12": [6.25, 3.25, 8.93], "In13": [3.61, 3.58, 2.26], "In14": [5.99, 6.28, 3.59], "In15": [4.14, 3.35, 5.49], "In16": [9.55, 10.64, 0.84], "In17": [5.46, 0.88, 3.47], "In18": [9.49, 3.65, 6.98], "In19": [9.84, 6.18, 4.03], "In20": [6.58, 3.97, 1.04], "In21": [2.51, 0.36, 5.22], "In22": [7.52, 0.49, 6.23], "In23": [6.46, 9.7, 0.56], "In24": [8.75, 7.3, 1.02], "In25": [5.17, 8.95, 5.55], "In26": [7.95, 8.87, 3.91], "In27": [1.12, 2.9, 10.88], "In28": [4.37, 0.89, 0.36], "In29": [7.74, 9.24, 8.67], "In30": [1.61, 0.7, 2.09], "In31": [5.0, 0.0, 8.32], "In32": [10.63, 7.41, 9.22], "In33": [3.22, 5.49, 10.63], "In34": [4.6, 6.03, 7.37], "In35": [2.7, 6.57, 4.72], "In36": [7.37, 3.56, 4.64], "In37": [2.17, 9.01, 7.15], "In38": [3.51, 8.71, 2.14], "In39": [9.76, 3.06, 2.04], "In40": [10.11, 0.87, 4.12], "In41": [3.2, 2.87, 8.47], "In42": [10.21, 9.56, 6.38], "O43": [4.48, 7.74, 3.77], "O44": [10.48, 7.41, 2.28], "O45": [2.34, 7.29, 11.41], "O46": [11.59, 2.15, 3.17], "O47": [0.45, 10.48, 7.79], "O48": [2.77, 2.06, 6.6], "O49": [2.87, 4.49, 3.97], "O50": [7.67, 5.64, 0.16], "O51": [9.03, -0.25, 7.83], "O52": [0.63, 6.06, 5.23], "O53": [3.76, 10.48, 6.22], "O54": [8.0, 10.67, 10.46], "O55": [8.98, 1.17, 2.35], "O56": [1.64, 1.67, 9.26], "O57": [5.71, 4.85, 5.12], "O58": [0.26, 1.12, 0.41], "O59": [8.79, 10.46, 4.99], "O60": [6.82, 1.4, 8.03], "O61": [1.27, 7.44, 8.21], "O62": [9.19, 7.98, 7.71], "O63": [7.86, 4.43, 8.14], "O64": [9.8, 8.12, 4.79], "O65": [3.57, 1.82, 3.9], "O66": [5.04, 8.04, 0.63], "O67": [2.92, 9.96, 8.8], "O68": [5.2, 10.19, 10.09], "O69": [8.83, 2.22, 5.49], "O70": [5.4, 2.26, 1.7], "O71": [1.91, 7.46, 2.98], "O72": [3.68, 7.68, 6.34], "O73": [5.12, 5.07, 2.12], "O74": [2.73, 2.16, 1.0], "O75": [2.94, 5.16, 6.44], "O76": [2.05, 4.72, 1.01], "O77": [7.92, 3.87, 2.69], "O78": [4.59, 1.72, 9.54], "O79": [6.85, 7.59, 5.31], "O80": [4.83, 3.87, 7.57], "O81": [2.47, 10.46, 0.33], "O82": [7.9, 6.83, 2.96], "O83": [4.1, 6.83, 9.28], "O84": [-0.35, 10.62, 2.59], "O85": [10.3, 5.34, 8.24], "O86": [6.23, 9.78, 7.26], "O87": [6.24, 10.34, 4.36], "O88": [10.07, 2.36, 8.57], "O89": [10.81, 4.73, 2.88], "O90": [7.68, 2.82, 10.48], "O91": [2.0, 4.4, 9.26], "O92": [10.4, 3.61, 0.18], "O93": [8.73, 5.08, 5.48], "O94": [10.6, 9.11, 10.46], "O95": [0.36, 3.59, 6.43], "O96": [6.38, 6.82, 8.09], "O97": [7.57, 8.02, 10.38], "O98": [6.04, 2.02, 5.14], "O99": [8.12, 9.28, 1.8], "O100": [5.14, -0.52, 1.96], "O101": [1.11, 9.32, 5.44], "O102": [5.18, 4.52, 10.42], "O103": [0.42, 0.77, 5.58], "O104": [10.32, 6.18, 10.9], "O105": [2.32, 10.29, 3.16]}}, "gap_in_hse06_ev": 2.2, "gap_in_r2scan_ev": 1.2, "levels": [{"charges": "+2/+1", "above_valence_edge_in_hse06_ev": 1.69, "below_conduction_edge_in_hse06_ev": 0.5, "above_valence_edge_in_r2scan_ev": 0.66}, {"charges": "+1/0", "above_valence_edge_in_hse06_ev": 0.76, "below_conduction_edge_in_hse06_ev": 1.43, "above_valence_edge_in_r2scan_ev": 0.13}, {"charges": "+2/0", "above_valence_edge_in_hse06_ev": 1.23, "below_conduction_edge_in_hse06_ev": 0.97, "above_valence_edge_in_r2scan_ev": 0.4}], "vertical_levels": [{"from_charge": "+1", "to_charge": "+2", "above_valence_edge_in_hse06_ev": -0.46, "below_conduction_edge_in_hse06_ev": 2.66, "notes_on_hse06": ["Here it lies within the valence band."]}, {"from_charge": "+1", "to_charge": "0", "above_valence_edge_in_hse06_ev": 2.51, "below_conduction_edge_in_hse06_ev": -0.31, "notes_on_hse06": ["Here it lies within the conduction band."]}], "u_by_charge_in_hse06_ev": {"+1": -0.93}, "states_in_hse06": [{"charge": "+2", "unpaired_electrons": 0, "carriers": "bound", "lowest_of_the_charges_tried_at_fermi_levels": "below 1.23 eV", "correction_included_in_hse06_ev": 0.43, "new_bonds_between_anions": ["O47–O51 at 1.45 Å"], "trapped_pairs": [{"what": "two holes, in a new bond", "mainly_on": [{"atom": "O47", "bonds": "O at 1.45, In at 2.15, In at 2.31, In at 2.35 Å"}, {"atom": "O51", "bonds": "O at 1.45, In at 2.15, In at 2.20 Å"}]}], "unpaired_electrons_tried_in_either_method": [0], "starts": {"HSE06": 2, "r²SCAN": 16}, "largest_force_ev_per_angstrom": 0.013, "relaxed_positions_of_atoms_that_moved_over_0.15_angstrom": {"In2": [3.31, 8.64, 10.31], "In3": [1.07, 5.43, 7.21], "In6": [0.83, 10.65, 9.94], "In9": [8.65, 1.33, 9.55], "In10": [11.7, 1.57, 7.42], "In13": [3.61, 3.76, 2.04], "In16": [9.47, 10.62, 0.97], "In21": [2.6, 0.32, 5.35], "In22": [7.49, 0.61, 6.14], "In25": [5.38, 8.95, 5.65], "In29": [8.02, 9.2, 8.83], "In31": [5.29, -0.01, 8.39], "In32": [10.91, 7.27, 9.34], "In33": [3.03, 5.52, 10.31], "In34": [4.68, 5.92, 7.28], "In35": [2.82, 6.53, 4.57], "In37": [2.46, 8.78, 7.13], "In38": [3.66, 8.91, 2.3], "In42": [10.38, 9.37, 6.28], "O45": [1.78, 7.19, 10.79], "O47": [-0.5, 10.83, 8.0], "O51": [9.47, -0.24, 8.25], "O52": [0.73, 6.09, 5.04], "O53": [3.91, 10.41, 6.45], "O59": [8.83, 10.44, 5.21], "O60": [7.02, 1.39, 8.07], "O61": [1.2, 7.37, 7.9], "O64": [9.92, 8.12, 4.68], "O65": [3.61, 1.74, 4.06], "O66": [4.77, 8.1, 0.64], "O67": [2.41, 9.83, 8.85], "O68": [4.98, 10.15, 10.08], "O71": [2.05, 7.51, 2.8], "O72": [3.88, 7.59, 6.24], "O76": [2.04, 4.77, 0.84], "O83": [4.06, 6.92, 9.16], "O86": [6.56, 9.81, 7.35], "O91": [1.92, 4.27, 9.07], "O92": [10.26, 3.44, 0.11], "O94": [10.42, 9.05, 10.41], "O95": [0.3, 3.64, 6.27], "O97": [7.41, 8.03, 10.44], "O101": [1.24, 9.32, 5.56], "O102": [5.04, 4.55, 10.33], "O103": [0.48, 0.67, 5.67]}}, {"charge": "+1", "unpaired_electrons": 1, "carriers": "bound", "correction_included_in_hse06_ev": 0.11, "atoms_with_most_spin": [{"atom": "O51", "spin": 0.5, "bonds": "In at 2.13, In at 2.19, In at 2.31 Å"}, {"atom": "O47", "spin": 0.47, "bonds": "In at 2.09, In at 2.15, In at 2.21 Å"}], "other_minima": [{"uncorrected_energy_over_this_in_hse06_ev": 0.13, "unpaired_electrons": 1}, {"uncorrected_energy_over_this_in_hse06_ev": 0.21, "unpaired_electrons": 1}], "unpaired_electrons_tried_in_either_method": [1], "starts": {"HSE06": 7, "r²SCAN": 8}, "largest_force_ev_per_angstrom": 0.018, "relaxed_positions_of_atoms_that_moved_over_0.15_angstrom": {"In2": [3.41, 8.62, 10.31], "In33": [3.12, 5.49, 10.47], "In37": [2.32, 8.87, 7.11], "In38": [3.62, 8.87, 2.28], "O45": [2.02, 7.19, 11.05], "O47": [0.04, 10.65, 7.94], "O51": [9.22, -0.28, 7.98], "O61": [1.22, 7.42, 8.07], "O66": [4.87, 8.09, 0.67], "O67": [2.71, 9.92, 8.82], "O71": [2.01, 7.53, 2.88]}}, {"charge": "0", "unpaired_electrons": 0, "lowest_of_the_charges_tried_at_fermi_levels": "above 1.23 eV", "unpaired_electrons_tried_in_either_method": [0], "starts": {"HSE06": 2, "r²SCAN": 4}, "largest_force_ev_per_angstrom": 0.009, "relaxed_positions_of_atoms_that_moved_over_0.15_angstrom": {"In38": [3.61, 8.86, 2.29], "O45": [2.08, 7.19, 11.12], "O66": [4.9, 8.09, 0.71]}}]}